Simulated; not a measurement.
{"formula": "WN", "space_group": "P-6m2", "property": "a calculation that gave no result", "of": {"calculation": "a search for hops in a learned potential", "settings": {"ion": "N", "by": "interstitial"}}, "method": {"name": "a search for hops in a learned potential, for the crystal as relaxed in r²SCAN", "program": "UPET 0.3.1, and the DFT code"}, "notes": ["The remaining notes are on the crystal's structure and ground state.", "A real form can lie above another if it is made at high pressure or temperature. DFT can also misrank two forms, as r²SCAN puts rutile above anatase, and hcp Co above bcc."], "structure": {"cell": {"a": 2.852, "c": 2.891}, "sites": [["W", "1a", 0, 0, 0], ["N", "1d", "1/3", "2/3", 0.5]], "relaxed_in": "r²SCAN", "starting_structure": "a calculated one from the Materials Project"}, "ground_state": {"method": "r²SCAN", "program": "dft", "energy_above_hull_meV_per_atom": 326, "magnetic_order": "none"}, "notes_on_the_results": {"notes": ["No barrier is given for interstitial N, since the search in the learned potential failed to reach the saddle of a hop that may decide the barrier, and a second search, in PET-OMat, gave no sound path either. So DFT had no sound path to calculate. The search ran in the learned potential PET-MAD, in a supercell of 54 atoms that repeats every 8.6 Å, with the crystal's lattice held. The interstitial and its saddles were then relaxed again in a cell of 324 atoms (14.8 Å), whose energies are given. The interstitial can rest in several forms. Form A is at (0.33, 0.67, 0.27), with 3 W at 1.99 Å and 1 N at 1.32 Å. Form B, which is 0.69 eV higher, is at (0.67, 0.33, 0.20), with 4 W at 1.92 to 2.02 Å and 3 N at 2.18 to 2.38 Å. Energies are counted from the interstitial's lowest form. The interstitial's lowest hop is one from form A to form A, of 2.23 Å along c, with its saddle at 2.76 eV. Of 8 candidate hops, 1 was followed to a saddle. As the potential relaxes them, without DFT, the hops that it followed to a saddle cross the crystal along c at 2.76 eV, which is at best an upper limit. That figure doesn't count as a value. Halfway along, and roughly relaxed by the potential in the smaller cell, 2 hops whose saddles weren't reached lie at 0.96 eV and 1.21 eV. The search broke down there, so that is no result. Every barrier, place, length and energy here, but the perfect crystal's, comes from structures that the learned potential relaxed and DFT didn't. Fixed settings of the search for hops, unless a run says otherwise: BFGS relaxes the defect's forms to 0.015 eV/Å or for 150 steps, whichever comes first. A band starts with 5 to 9 images between its ends, and has springs of 1 eV/Å² and the improved tangent. FIRE moves it to 0.3 eV/Å or for 25 steps, and then, with its top image climbing and looser limits for the others, to 0.04 eV/Å or for 80 steps. A band that passes a resting place is split there. A top image that hasn't settled is then moved on its own, by BFGS. A hop is given up if its ends relax to other places, if over 0.12 eV/Å is left on its top image, or if an atom jumps over 2.2 Å between images. In a larger cell BFGS relaxes each form and saddle to 0.01 eV/Å or for 110 steps, with a saddle kept from moving along its band. Any band still running 120 minutes into the search is stopped, and so is any relaxation at 180 minutes. Within one search, any second potential only recalculates the energies, with no atom moved, and its figures aren't given here.", "The remaining notes are on the crystal's structure and ground state.", "The crystal lies 326 meV per atom above another structure of this formula, one from OQMD in space group Pm-3m."]}, "run_times": {"this_calculation": ["The learned potential PET-MAD, relaxations and nudged elastic bands for an interstitial's hops (55 atoms, at least 1 path, minima and saddles relaxed again with 325 atoms): 20 min on 16 vCPUs (AMD EPYC).", "The learned potential PET-OMat, relaxations and nudged elastic bands for an interstitial's hops (55 atoms, at least 5 paths, minima and saddles relaxed again with 325 atoms): 43 min on 16 vCPUs (AMD EPYC).", "Together these used 17 vCPU-hours."]}}